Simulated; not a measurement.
{"formula": "Na2InPuBr8", "space_group": "P2/m", "property": "magnetic ground state among collinear orders", "method": {"name": "r²SCAN+U (U = 1 eV on Pu)", "program": "dft", "known_error": "Our tests don't give its error for the magnetic order of a compound of Np or Pu, and it can choose the wrong order, or give one to a crystal that really has none."}, "notes": ["The moments are spins alone, and a site's is that within a sphere whose radius is about 0.4 of its atom's shortest bond.", "The values with spin–orbit coupling rest on a further run, with no atom moved and the spins started along c. All the others leave it out. A small change in an actinide's spin doesn't show that the coupling matters little.", "The moments on plutonium are the spins alone, without the orbital moment, which opposes the spin and is usually as large or larger. The real moments on plutonium, and their order, may be quite different, or they may vanish. With five 5f electrons plutonium's real moment is about 1 μB at most, and with six it is zero, so a larger spin here doesn't mean a larger real moment.", "With spin–orbit coupling a gap in r²SCAN+U is usually too narrow, so it needn't be nearer the real one than the gap without."], "caution": "Some of these results are doubtful; see the notes after them.", "structure": {"cell": {"a": 6.625, "b": 8.552, "c": 6.876, "beta": 93.58}, "sites": [["Na", "2i", 0, 0.2439, 0], ["In", "1g", 0.5, 0, 0.5], ["Pu", "1h", 0.5, 0.5, 0.5], ["Br", "2m", 0.2608, 0, 0.1803], ["Br", "2n", 0.2398, 0.5, 0.1596], ["Br", "4o", 0.2728, 0.2351, 0.651]], "relaxed_in": "r²SCAN+U (U = 1 eV on Pu)", "starting_structure": "a calculated one from the Alexandria database"}, "values": {"magnetic_order": "antiferromagnetic", "kind_of_order_is_decided_in_this_method": false, "net_moment_μB_per_formula_unit": 0.0, "site_moments_μB": {"Pu": [4.79, -4.79]}, "with_spin_orbit": {"sizes_of_spin_moments_μB": {"Pu": 4.63}}, "without_it_on_the_same_k_points": {"sizes_of_spin_moments_μB": {"Pu": 4.79}}, "list_of_orders": [{"order": "the ground state's order (spins opposed in all of the Pu–Pu pairs at 6.63 Å, none at 6.88 Å and all at 8.55 Å)", "energy_meV_per_magnetic_atom": -0.3}, {"order": "spins opposed in all of the Pu–Pu pairs at 6.63 Å, none at 6.88 Å and none at 8.55 Å", "energy_meV_per_magnetic_atom": -0.3}, {"order": "spins opposed in none of the Pu–Pu pairs at 6.63 Å, all at 6.88 Å and all at 8.55 Å", "energy_meV_per_magnetic_atom": -0.3}, {"order": "spins opposed in none of the Pu–Pu pairs at 6.63 Å, all at 6.88 Å and none at 8.55 Å", "energy_meV_per_magnetic_atom": -0.3}, {"order": "parallel spins", "energy_meV_per_magnetic_atom": 0}]}, "ground_state": {"method": "r²SCAN+U", "program": "dft", "energy_above_hull_meV_per_atom": 36}, "notes_on_the_results": {"notes": ["By their coarse meshes of k-points, the list's energies can be several meV off.", "The lowest orders that were compared lie within 1 meV per magnetic atom of each other, so in this method the crystal would order only below about 10 K, if at all, unless other pairs of spins couple more strongly.", "The magnetic order is undecided, since the lowest states are too close to rank with confidence. One of them has a net moment of 5.0 μB per formula unit, and the values are for another. Spins are opposed in all of the Pu–Pu pairs at 6.63 Å and in none at 6.88 Å. The spins form alternating (110) layers, 5.2 Å apart. With its spins parallel, the net moment is 5.00 μB per formula unit, which counts the spin outside the spheres too.", "This is the lowest state found from eight collinear starts. The list's distances and energies, per Pu, are from rougher runs with fewer k-points, on the structure relaxed from parallel spins. With the full k-points, and relaxed only where that promised a gain, this state lies 0.4 meV per Pu below parallel spins. Relaxing this order promised next to no gain, so its structure is the one to which the parallel start relaxed. The list leaves out further states, from 0.0 up.", "The electrons with a U may settle in several states, and this is the lowest that a search found in this cell."]}}